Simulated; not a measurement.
{"step": "Ni(CH2CHCH2)(Cp)* → Ni(Cp)* + CH2CHCH2*", "covered_by": "(Cp)*, 5 in the cell, or 3.0 a nm²", "abbreviations": {"Cp": "cyclopentadienyl, C5H5"}, "face": "NiAl(110)", "about": "Part of a network of reactions for the thermal atomic layer deposition of NiAl on itself. The slab was cut from the crystal at rev-vdW-DF2's lattice (a = 2.881 Å), and is 6.2 Å thick, with its lowest 50% of atoms held and Al and Ni outermost. In rev-vdW-DF2 it had the lowest surface energy of 8 endings of 5 low-index faces that aren't polar, each in its smallest cell, at chemical potentials midway between those of the film's equilibria with its two neighbouring solids. In rev-vdW-DF2's tests of this slab with Cl, CO and an adatom, a finer k-mesh than the energies' moved an energy of adsorption by up to 0.02 eV (1.2%), a wider cell (where the site was the same) by 0.01 eV (1.1%), and more held layers by 0.04 eV (2.9%), where the percentages are of those energies' mean size.", "method": "Plane-wave PAW DFT in our DFT code. rev-vdW-DF2 made the structures and vibrations, from starts that learned potentials proposed, and r²SCAN+rVV10, optB88-vdW and RPBE are single points on those structures. optB88-vdW is close kin to rev-vdW-DF2, so their agreement shows little. RPBE has no dispersion, so it binds large fragments too weakly, to the slab and to each other. A star marks what is adsorbed. Energies are electronic, with no zero-point energy unless they say so. PET-MAD ran with D3 dispersion. The slab is Al56Ni56, with its lowest 56 atoms held, in a cell of 1.64 nm² by 27.5 Å, with a dipole correction. Its k-mesh is 2×2 shifted for structures and 3×3 for energies, which are extrapolated from a Gaussian smearing of 0.2 eV. Each energy had a search for lower electronic states. rev-vdW-DF2's also tested for a magnet, and the other methods have spin only where it found one. In a bond or a structure the slab's atoms are marked (s) and the layer's (l), and z is from the slab's highest atom under the layer alone. Atoms count as bonded within 1.22 times the sum of their covalent radii plus 0.1 Å, and hollows of different stacking aren't told apart. Wavenumbers are with the slab held still, so by the reduced mass the stretch of a bond to one of its atoms is too low, by up to about half where that atom is much the lighter. The layer is held still too, so the stretch of a heavy atom's bond to one of its light atoms can be several times too low. The layer's copies are spectators, and whatever the equation names is added to them. Every structure has that same count, which stay whole on the slab but are arranged anew, and its energy is taken against the layer alone, as its own search arranged it, which needn't be the lowest way. What is added can squeeze the spectators into the rest of a small cell, which can cost more than on a wide face at this coverage. Only a metal atom that is added, bare or in a complex, may bond to spectators, and not if one of its ligands is their like. Any other bond to one counts as another species, and so as another step. Whether such a layer would form, or last at a process's temperature, isn't tested here. Each reactant and product is at its lowest found, in a cell of its own with the whole layer. But Ni(CH2CHCH2)(Cp)* was sought by landing the free molecule, so a lower form may lie behind a barrier. A path may pass through such a form, and the values still count from the given one.", "the_layer_alone_in_rev-vdW-DF2": {"copies_by_their_bonds": {"C to 1 Al; C to 1 Al and 1 Ni (×2); C to 1 Ni (×2)": 1, "C to 1 Al; C to 1 Al and 1 Ni; C to 1 Ni (×3)": 1, "C to 1 Ni": 1, "C to 1 Al (×2); C to 1 Ni": 1, "C to 1 Al; C to 1 Ni": 1}}, "search": "The learned potential PET-MAD began 64 scans, tried tops in 160 further arrangements of the spectators, and refined the lowest.", "known_errors": ["Against 15 barriers of small molecules on Ru, Rh, Ir and NiAl, derived from measurements (three are those of functionals that match molecular beams, one of them RPBE), the mean absolute error was 0.41 eV (46% of the mean size) in rev-vdW-DF2, 0.50 (55%) in r²SCAN+rVV10, 0.35 (39%) in optB88-vdW and 0.16 (18%) in RPBE. On average rev-vdW-DF2 put the 7 from the gas 0.56 eV (77%) too low, the 5 splittings on the surface 0.29 eV (31%) too low and the 3 recombinations 0.28 eV (22%) too high. In rev-vdW-DF2, 29 differences between them of over 0.2 eV (0.87 on average) were 58% off, and 86% had the right sign. So rev-vdW-DF2 missed our pass mark (0.2 eV and 25%, with differences under 50% off and 85% right in sign). RPBE met it. Trends between faces are barely tested. No measured case had a halogen, a precursor or a large ligand, or was on Mo or a silicide.", "In all 26 whole reactions that were checked against tabulated enthalpies (of metal halides, carbonyls and RuO₄), all four methods put the way from the gaseous precursor to the film too far uphill, by a mean 1.6 to 1.9 eV a molecule (47% to 57% of the mean size). Their spread doesn't show this error, and how it's shared among the steps is unknown.", "That check is of clean faces. Among spectators only two values were checked, water's binding among O on Ru and CO's barrier to burning among O on Rh (with 0.44 of a layer, against the measured 0.5), and the mean absolute error was 0.18 eV (20% of the mean size) in rev-vdW-DF2, 0.33 (37%) in r²SCAN+rVV10, 0.18 (21%) in optB88-vdW and 0.27 (30%) in RPBE. These are too few for a pass.", "A lower arrangement may exist. A fragment that is no step's reactant has seldom had such a start.", "Of 161 random states and tops on covered faces, a search twice as long from another seed found one lower by over 0.1 eV for 29 (18%), by 1.12 eV at most, and only a higher one for 25. It found one for 1 of the 2 that had none.", "In 14 random cases with no spin in the narrower cells, VASP's r²SCAN+rVV10 gave the saddles' heights over their two ends within 0.008 eV of this program's on average (1.0% of their mean size), and 0.04 eV at worst."], "outcome": "Its barrier is unknown, which doesn't show that the step is slow. DFT converged no saddle on the lowest proposed path, and gave no sound estimate of its top.", "run_times": ["a search for a fragment's layers with the learned potential PET-MAD (212 atoms): 7,617 s on 16 vCPUs (AMD EPYC).", "anneals by molecular dynamics, and relaxations with a learned potential, and not DFT (162 atoms): 103 s on one shared H100.", "relaxations with a learned potential, and not DFT (162 atoms): 2 s on one shared H100.", "rev-vdW-DF2 relaxation of a slab in our DFT code, 4 runs (162 atoms): 268 to 439 s each on 16 vCPUs (AMD EPYC).", "rev-vdW-DF2 single point on a slab in our DFT code, with a search for lower electronic states, 3 runs (162 atoms): 44 to 792 s each on 16 vCPUs (AMD EPYC).", "a search for a fragment's poses with the learned potential PET-MAD (131 atoms): 911 s on 16 vCPUs (Intel Xeon).", "a search for a step's saddles with the learned potential PET-MAD, 2 runs (131 to 181 atoms): 7,145 to 8,278 s each on 16 vCPUs (AMD EPYC).", "a search for a fragment's poses among spectators with the learned potential PET-MAD (181 atoms): 1,171 s on 16 vCPUs (AMD EPYC).", "rev-vdW-DF2 search for a saddle and its ends in our DFT code, with the learned potential PET-MAD choosing the steps (181 atoms): 9,458 s on 16 vCPUs (AMD EPYC).", "r²SCAN+rVV10 single point on a slab in our DFT code, with a search for lower electronic states (162 atoms): 348 s on 16 vCPUs (AMD EPYC).", "optB88-vdW single point on a slab in our DFT code, with a search for lower electronic states (162 atoms): 120 s on 16 vCPUs (AMD EPYC).", "RPBE single point on a slab in our DFT code, with a search for lower electronic states (162 atoms): 85 s on 16 vCPUs (AMD EPYC).", "rev-vdW-DF2 relaxation of a held top in our DFT code, with the learned potential PET-MAD choosing the steps (181 atoms): 644 s on 16 vCPUs (Intel Xeon)."]}